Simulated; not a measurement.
{"formula": "TiNbSi2Sb2", "space_group": "P4mm", "property": "orbital make-up of the electronic states", "method": {"name": "r²SCAN, with Löwdin's projections of the states", "program": "our DFT code", "known_error": "In our tests on 61 crystals, our DFT code and VASP agreed within 0.05 eV on a centre and 1 point on a share nine times in ten, but another choice of orbitals often changes a share by 10 to 60% of itself, and typically moves a centre by 0.1 eV, or by 0.3 for an early metal's d and 0.7 for a metal's p."}, "notes": ["Our DFT code projects the states on free atoms' orbitals, made orthogonal by Löwdin's method, and our own script averages over energy, so counts and shares are approximate.", "A shell's centre is the mean energy of the middle 80% of its filled states, over all its element's atoms, and its marks are the means around their 10% and 90% points. Its count includes its share of the bonds, so a formally empty shell has one too.", "Energies are from the Fermi level, and states are counted down to −17 eV. A shell may have gaps between its marks, so its centre is a mean and needn't be a level. Weight in a distant band can pull a mark far out, and the centre too.", "Densities of states are of both spins, and are converged to about 5%, except beside narrow peaks and in dips. Those at the Fermi level are averaged over about 0.1 eV, so beside a steep edge they take in its tail.", "The rest of the states lies in shells that aren't named, such as most elements' outer s, or in no orbital, as between the atoms. Most metals' empty p shells aren't projected on, so their neighbours' counts and shares take in part of that weight.", "These states are calculated without spin–orbit coupling, which would split Sb 5p."], "values": {"filled_shells": {"Ti 3d": {"electrons_per_atom": 3.1, "centre_eV": -1.7, "lower_mark_eV": -5.6, "upper_mark_eV": -0.4}, "Nb 4d": {"electrons_per_atom": 4.5, "centre_eV": -2.53, "lower_mark_eV": -6.9, "upper_mark_eV": -0.7}, "Si 3p": {"electrons_per_atom": 2.8, "centre_eV": -3.74, "lower_mark_eV": null, "upper_mark_eV": -1.3}, "Sb 5s": {"electrons_per_atom": 1.6, "centre_eV": -9.51, "lower_mark_eV": -11.9, "upper_mark_eV": -5.0}, "Sb 5p": {"electrons_per_atom": 3.3, "centre_eV": -3.31, "lower_mark_eV": -7.0, "upper_mark_eV": -1.1}}, "states_at_the_fermi_level_per_eV_per_atom": 0.31, "mean_states_per_eV_per_atom_in_ranges_from_the_fermi_level": {"−1.5 to 0 eV": 0.54, "−0.3 to 0 eV": 0.36, "0 to 0.3 eV": 0.28, "0 to 1.5 eV": 0.3}, "shares_at_the_fermi_level_percent": {"Ti 3d": 39, "Nb 4d": 31, "Sb 5p": 14, "Si 3p": 9, "Sb 5s": 1, "the rest": 5}, "states_at_the_fermi_level_per_eV_per_atom_of_its_element": {"Ti 3d": 0.72, "Nb 4d": 0.58, "Si 3p": 0.084, "Sb 5s": 0.009, "Sb 5p": 0.13}}, "structure": {"cell": {"a": 3.633, "c": 8.222}, "sites": [["Ti", "1a", 0, 0, 0], ["Nb", "1b", 0.5, 0.5, 0.4792], ["Si", "2c", 0.5, 0, 0.2375], ["Sb", "1a", 0, 0, 0.6299], ["Sb", "1b", 0.5, 0.5, 0.8619]], "relaxed_in": "r²SCAN", "starting_structure": "a calculated one from the Open Quantum Materials Database"}, "ground_state": {"method": "r²SCAN", "program": "our DFT code", "energy_above_hull_meV_per_atom": 24, "magnetic_order": "none"}, "notes_on_the_results": {"notes": ["Part of Si 3p lies far down, among the s bands, which pull its lower mark down to −8.8 eV, so that isn't given as a value.", "Within 1.5 eV of the Fermi level the density of states, per eV and atom and averaged over about 0.1 eV, is highest (0.89) at −1.30 eV. Within 1.5 eV of the Fermi level it is lowest (0.19) at +0.65 eV."]}, "run_times": {"this_property": ["Our DFT code, r²SCAN single point with density of states (6 atoms, 500 k-points, 2,592-point k-mesh for the density of states): 48 s on 4 vCPUs (AMD EPYC)."]}}